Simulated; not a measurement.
{"formula": "Na3Ac2BiS6", "space_group": "C2/m", "property": "electric field gradients and quadrupole couplings", "method": {"name": "r²SCAN+rVV10", "program": "dft", "known_error": "In our tests on 74 crystals, 83 quadrupole couplings of various elements lay typically 10% from the measured ones, and within 25% four times in five, though small ones can be far off."}, "notes": ["The gradients are for atoms at rest. Vzz is the tensor's principal value of largest size. A coupling is the size of eQVzz/h, for the isotope's tabulated quadrupole moment Q (Stone, IAEA, INDC(NDS)-0833, 2021, and for Bi arXiv:2503.19488). A site's number counts its element's sites in the structure's order. The gradients are calculated with harder PAW data than usual, which can change the gradients at elements other than Bi by about a tenth.", "Spin–orbit coupling is left out, which can move the gradients at and beside Bi. In our tests it moved some heavy elements' by next to nothing, and Bi's in Bi₂Se₃ by over half.", "The remaining notes are on the crystal's structure and ground state.", "Without spin–orbit coupling, the gap in r²SCAN+rVV10 of a compound of Pb, Bi or Po can be far wider than the real one, as it is in PbTe and Bi₂Te₃.", "With spin–orbit coupling a gap in r²SCAN+rVV10 is usually too narrow, so it needn't be nearer the real one than the gap without."], "values": {"sites": {"Na1": {"Vzz_1e21_V_per_m2": 0.55, "asymmetry": 0.16, "isotope": "23Na", "quadrupole_coupling_size_MHz": 1.37, "highest_NQR_line_MHz": 0.689}, "Na2": {"Vzz_1e21_V_per_m2": -0.3, "asymmetry": 0.3, "isotope": "23Na", "quadrupole_coupling_size_MHz": 0.763, "highest_NQR_line_MHz": 0.387}, "Bi": {"Vzz_1e21_V_per_m2": -2.36, "asymmetry": 0.27, "Vzz_axis": "at 42° to its shortest bond (to S)", "isotope": "209Bi", "quadrupole_coupling_size_MHz": 24.1, "highest_NQR_line_MHz": 3.99}, "Ac": {"Vzz_1e21_V_per_m2": 10.6, "asymmetry": 0.13}, "S1": {"Vzz_1e21_V_per_m2": 6.65, "asymmetry": 0.01, "isotope": "33S", "quadrupole_coupling_size_MHz": 11.2, "highest_NQR_line_MHz": 5.58}, "S2": {"Vzz_1e21_V_per_m2": 6.68, "asymmetry": 0.04, "isotope": "33S", "quadrupole_coupling_size_MHz": 11.2, "highest_NQR_line_MHz": 5.61}}}, "structure": {"cell": {"a": 7.339, "b": 12.72, "c": 7.061, "beta": 110.12}, "sites": [["Na", "2a", 0, 0, 0], ["Na", "4g", 0, 0.3401, 0], ["Bi", "2d", 0, 0.5, 0.5], ["Ac", "4h", 0, 0.1673, 0.5], ["S", "4i", 0.2588, 0, 0.741], ["S", "8j", 0.2418, 0.3398, 0.7457]], "relaxed_in": "r²SCAN+rVV10", "starting_structure": "a calculated one from the Alexandria database"}, "ground_state": {"method": "r²SCAN+rVV10", "program": "dft", "energy_above_hull_meV_per_atom": 5, "magnetic_order": "none"}, "notes_on_the_results": {"notes": ["By Löwdin's projections, Bi's p orbital along the axis of Vzz holds 0.71 electrons, and the two across it 0.69 each on average. These counts move charge from anions to cations, so they compare only between sites with like neighbours, and to about 0.03 electron. In our tests an imbalance of under 0.2 electron followed the gradient poorly."]}, "run_times": {"this_property": ["r²SCAN+rVV10 single point with electric field gradients (12 atoms, 135 k-points, 800 eV cutoff): 15 s on 16 vCPUs (AMD EPYC).", "r²SCAN+rVV10 single point (12 atoms, 135 k-points): 13 s on 16 vCPUs (Intel Xeon).", "Together these used 7.5 vCPU-minutes."]}}